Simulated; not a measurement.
{"formula": "PdAu7In4", "space_group": "P-1", "property": "relaxed structure and formation energy", "method": {"name": "r²SCAN", "program": "dft", "known_error": "On alloys and other crystals with few anions or none in our tests, it missed measured formation enthalpies by 0.05 eV per atom and volumes by 1.5% on average. Its competing phases and elements may have used any of our builds. Put on one zero, their energies agreed within 0.13 meV per atom in nine of ten, but about one magnetic run in fifty ended in another state."}, "notes": ["The values with spin–orbit coupling rest on a further run, with no atom moved. All the others leave it out.", "The hull is built from a list of measured and predicted phases of these elements, in the same method. Most of those were relaxed by a learned potential and then loosely by DFT, which in a few left the potential's cell as it was.", "In our tests the cohesive energies of 22 transition metals missed by 0.4 eV per atom on average, and a compound carries its elements' errors in proportion.", "The states at the Fermi level are averaged over about 0.1 eV.", "A label such as Au1 counts that element's sites, in the structure's order.", "The formation energy is relative to fcc Pd (ferromagnetic in r²SCAN, unlike the real metal; the moments lower that metal by about 10 meV per Pd atom), fcc Au and tetragonal In.", "Our list of phases has no other structure of this formula, so none was compared."], "values": {"formation_energy_eV_per_atom": -0.219, "energy_above_hull_meV_per_atom": 26, "cohesive_energy_eV_per_atom": 3.36, "band_gap_eV": 0.0, "states_at_fermi_level_per_eV_per_atom": 0.32, "unenhanced_sommerfeld_coefficient_mJ_per_K2_per_mol_of_atoms": 0.75, "density_g_per_cm3": 13.48, "volume_Å3_per_atom": 19.97, "magnetic_order": "none", "formation_energy_with_spin_orbit_eV_per_atom": -0.218, "band_gap_with_spin_orbit_eV": 0.0, "states_at_fermi_level_with_spin_orbit_per_eV_per_atom": 0.33, "dimensions_of_bonding": 3, "is_polar": false, "nearest_neighbours_Å": {"Pd–In": 2.74, "Au–In": 2.76, "Pd–Au": 2.79, "Au–Au": 2.81}, "neighbours": {"Pd": "4 In (2 at 2.74 and 2 at 2.78 Å) and 8 Au at 2.79 to 3.20 Å [distorted cuboctahedron]", "Au1": "2 Pd at 2.84 Å, 4 In (2 at 2.89 and 2 at 3.00 Å) and 6 Au (2 at 2.92, 2 at 2.95 and 2 at 3.39 Å)", "Au2": "5 In at 2.81 to 2.94 Å, 3 Au (1 at 2.86, 1 at 2.88 and 1 at 2.92 Å) and 1 Pd at 3.07 Å", "Au3": "4 In at 2.76 to 3.01 Å, 1 Pd at 2.79 Å and 5 Au (3 at 2.81 to 2.86 and 2 at 3.39 to 3.49 Å)", "Au4": "5 Au at 2.81 to 2.95 Å, 4 In at 2.87 to 3.03 Å and 1 Pd at 3.20 Å", "In1": "1 Pd at 2.74 Å and 7 Au at 2.76 to 3.00 Å", "In2": "1 Pd at 2.78 Å and 8 Au at 2.85 to 3.03 Å"}, "shortest_distances_of_other_pairs_Å": {"In–In": 3.52}, "lowest_mixture_of_other_formulas": [{"formula": "AuIn", "space_group": "Cmcm", "share_of_atoms": 0.429, "formation_energy_eV_per_atom": -0.28, "structure_is_from": "our own calculations"}, {"formula": "PdAu3In", "space_group": "Cmcm", "share_of_atoms": 0.417, "formation_energy_eV_per_atom": -0.251, "structure_is_from": "Alexandria"}, {"formula": "Au10In3", "space_group": "P6_3/m", "share_of_atoms": 0.155, "formation_energy_eV_per_atom": -0.131, "structure_is_from": "the Materials Project"}], "energy_above_that_mixture_meV_per_atom": 26}, "structure": {"cell": {"a": 5.679, "b": 7.139, "c": 7.231, "alpha": 121.39, "beta": 105.06, "gamma": 88.43}, "sites": [["Pd", "1a", 0, 0, 0], ["Au", "1d", 0.5, 0, 0], ["Au", "2i", 0.232, 0.5681, 0.8186], ["Au", "2i", 0.2329, 0.8492, 0.2795], ["Au", "2i", 0.4394, 0.2829, 0.4561], ["In", "2i", 0.0709, 0.7964, 0.5798], ["In", "2i", 0.246, 0.3813, 0.0872]], "relaxed_in": "r²SCAN", "before_relaxation": {"source": "a calculated one from the Alexandria database", "space_group": "P-1", "cell": {"a": 5.647, "b": 6.953, "c": 7.185, "alpha": 115.99, "beta": 98.61, "gamma": 96.29}, "sites": [["Pd", "1a", 0, 0, 0], ["Au", "1d", 0.5, 0, 0], ["Au", "2i", 0.1736, 0.5299, 0.7963], ["Au", "2i", 0.2263, 0.8283, 0.2485], ["Au", "2i", 0.4275, 0.2773, 0.4762], ["In", "2i", 0.1038, 0.8257, 0.6078], ["In", "2i", 0.3029, 0.3881, 0.114]]}}, "notes_on_the_results": {"notes": ["DFT reaches this structure both by itself and after a learned potential has taken the relaxation's first steps. No distortion of lower symmetry was looked for, except any that an order of spins or orbitals brings, so the crystal may be unstable against one.", "No lower state came from starting with parallel spins."]}, "run_times": {"relaxation_and_ground_state": ["The learned potential PET-MAD, first guess at the structure, which DFT may not use (12 atoms): 13 s on 4 vCPUs (Intel Xeon).", "r²SCAN single point, 2 runs (12 atoms, spin-polarised): 26 s (36 k-points) and 30 s (48 k-points) on 4 vCPUs (AMD EPYC).", "r²SCAN single point, 4 runs (12 atoms): from 8 s (150 k-points, light settings) to 25 s (392 k-points) on 16 vCPUs (AMD EPYC), summing to 61 s.", "r²SCAN relaxation, 5 runs (12 atoms): from 13 s (80 k-points, 4 steps) to 53 s (392 k-points, 6 steps) on 16 vCPUs (AMD EPYC), summing to 2.6 min.", "r²SCAN single point with band energies (12 atoms, 210 k-points, bands at 499 k-points): 72 s on 16 vCPUs (Intel Xeon).", "r²SCAN single point with density of states (12 atoms, 80 k-points, 640-point k-mesh for the density of states): 18 s on 16 vCPUs (AMD EPYC).", "r²SCAN+SOC single point with density of states (12 atoms, 80 k-points, 640-point k-mesh for the density of states): 86 s on 16 vCPUs (AMD EPYC).", "Together these used 1.8 vCPU-hours."]}}